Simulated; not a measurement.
{"formula": "Sr2NiO4", "space_group": "Fd-3m", "property": "magnetic ordering temperature, exchange couplings and magnons", "method": {"name": "r²SCAN linear response, with a classical Monte Carlo", "program": "The DFT code and UppASD 6.0.2"}, "notes": ["The spins are turned slightly, with all the electrons free to relax, and the energy is mapped on E = −Σ J e·e over pairs of unit vectors, so a positive J favours parallel spins.", "The response leaves out the U with which the crystal was relaxed.", "The Curie–Weiss temperature is much rougher than an ordering temperature, and can have the wrong sign where couplings compete.", "A coupling's neighbours are the number of such pairs that an atom of its first site has, on average.", "The remaining notes are on the crystal's structure and ground state.", "r²SCAN+U can choose the wrong magnetic order, or give one to a crystal that really has none."], "caution": "Some of these results are doubtful; see the notes after them.", "values": {"curie_temperature_K": 98, "mean_field_temperature_K": 163, "curie_weiss_temperature_K": 163, "model_keeps_the_order": true, "magnon_bandwidth_meV": 40, "spin_wave_stiffness_meV_Å2": 45, "exchange_stiffness_pJ_per_m": 0.67, "mean_spins_with_what_they_induce_μB": {"Ni": 4.0}, "chief_couplings": [{"pair": "Ni–Ni", "distance_Å": 4.12, "neighbours": 4, "J_meV": 10.7}, {"pair": "Ni–Ni", "distance_Å": 6.72, "neighbours": 12, "J_meV": 0.26}, {"pair": "Ni–Ni", "distance_Å": 7.88, "neighbours": 12, "J_meV": -0.18}]}, "structure": {"origin_choice": 2, "cell": {"a": 9.508}, "sites": [["Sr", "16c", 0, 0, 0], ["Ni", "8b", 0.375, 0.375, 0.375], ["O", "32e", 0.2619, 0.2619, 0.2619]], "relaxed_in": "r²SCAN+U (U = 2.4 eV on Ni)", "starting_structure": "a calculated one from the Open Quantum Materials Database"}, "ground_state": {"method": "r²SCAN+U", "program": "dft", "energy_above_hull_meV_per_atom": 444, "magnetic_order": "ferromagnetic"}, "notes_on_the_results": {"notes": ["An oxide or a halide without a gap is often a false metal, whose couplings can be far from the real crystal's.", "In this calculation it is a metal. The moment on O (0.44 μB) counts as induced, and not as a spin. Induced moments are by Hirshfeld's partitioning.", "All of one atom's couplings add up to: Ni +42.0 meV. The model fades them out between 12 and 24 Å, and each sum is of the faded ones, though the chief couplings are given whole.", "In the model this order is stable against every small turn, so no spiral, canting or other order lies lower.", "The magnons are from linear spin-wave theory without anisotropy. The higher magnons would be broadened by the electrons' spin flips.", "The response is on a k-mesh of 432 points, with a smearing of 0.1 eV. The DFT code warned that this smearing is too wide for a gap on that mesh, so the couplings may be far from those at 0 K.", "A metal's distant couplings converge slowly. In our test on 142 metals of up to 16 atoms, by the force theorem, a k-mesh 1.5 times as fine, with the couplings faded out by 36 Å, changed the mean-field temperature by a median 1%. It changed those stiffnesses and magnon speeds that we would give as values by a median 3%, and one in ten by over 14%, and it reversed the order's stability against small turns in 9 of the metals.", "The remaining notes are on the crystal's structure and ground state.", "Another structure of this formula, one built by analogy with a form of Sr₂FeO₄, in space group I4/mmm, lies 411 meV per atom below the crystal.", "The Ni ions lie on a symmetry axis and, by a rough count from the net moment, may have their d level partly filled. Uniform strains that split it led to no clearly lower state, but no run started from a Jahn–Teller distortion that alternates from ion to ion. So r²SCAN+U could have missed a gap that needs such a distortion, or an order of the orbitals or charges.", "The crystal comes out as a metal with its U, which suits insulators: a U favours moments, and an order of charges or orbitals that would open a gap can be missed."]}, "run_times": {"this_property": ["r²SCAN single point (14 atoms, 4×4×4 k-mesh, spin-polarised, light settings): 7 s on 4 vCPUs (AMD EPYC).", "r²SCAN single point with exchange couplings (14 atoms, 432 k-points, spin-polarised): 11 min on 4 vCPUs (Intel Xeon).", "UppASD, classical Heisenberg Monte Carlo temperature scan with the model's ground state and spin waves (2 spins and 524 couplings per cell, supercells of some thousands of spins): 4.2 min on 2 vCPUs (AMD EPYC).", "Together these used 51 vCPU-minutes."]}}